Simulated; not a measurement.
{"formula": "Ho4FeGa12", "space_group": "Im-3m", "property": "optical response and colour of a metal", "method": {"name": "r²SCAN", "program": "our DFT code", "known_error": "In our tests on 21 metals, its reflectance near 633 nm missed the measured one by 4 percentage points in the median, but by 19 to 28 in copper, TiN and AuAl₂, and in an earlier test by 38 in VN."}, "notes": ["The spectrum is that of independent particles, without local fields or spin–orbit coupling. The free electrons' damping isn't calculated, but taken as 0.1 eV. The transitions between bands are smeared by 0.1 eV, and their lifetimes, which would smooth peaks and dips, are left out.", "A reflectance is a flat surface's at normal incidence, and the colour is that of its mirror reflection in daylight. They and ε are means over polarisations. The film is free-standing and has that mean ε, and the sunlight is AM1.5G. The sphere is far smaller than the wavelength, and a value for a range is a mean over photon energy.", "These are the figures of the magnetic order that is given, and can change much with that order. The plasma energy and colour can be far off if the moments are false. The 4f electrons of Ho are held in the core, so every transition from or to them is missing.", "The lowest plasmon is taken as the first energy at which ε₁ rises through zero with an ε₂ under 2, or under 5 if that zero is sharp. The strongest peak of energy loss can lie far higher. Over 8 eV ε₁ often grazes zero, so the plasmon can be many eV wide, and another zero could have counted. Its energy hasn't been tested against measurement.", "The remaining notes are on the crystal's structure and ground state.", "Ho is calculated as trivalent, with its 4f electrons held in the core, so their moment and levels are left out. Its PAW file is pslibrary's, regenerated with an added f projector that was set by agreement with VASP.", "r²SCAN puts the magnetic metals Cr, Fe and Co too low in energy beside many of their compounds, so one that has been made can seem unstable, most of all where that element is among its competing phases.", "r²SCAN can give a metal moments that are too large, or that the real one lacks, and can choose the wrong order."], "values": {"unscreened_plasma_energy_of_free_electrons_eV": 4.08, "lowest_plasmon_eV": 14.57, "interband_onset_eV": null, "reflectance_percent": {"450 nm": 64, "550 nm": 61, "633 nm": 61, "650 nm": 62}, "permittivity_at_633_nm": {"ε1": -4.5, "ε2": 27}, "interband_ε2": {"0.5 eV": 107, "0.75 eV": 57, "1 eV": 52, "1.25 eV": 42, "1.5 eV": 37, "2 eV": 26, "3 eV": 17, "5 eV": 7.6}, "plasmonic_quality_−ε1/ε2_at_633_nm": 0.17, "colour_CIELAB": {"L*": 83, "a*": 0, "b*": -1, "C*": 1}, "sunlight_absorbed_by_an_opaque_piece_percent": 33, "daylight_through_a_10_nm_film_percent": 16, "absorption_of_a_small_sphere_in_water_um2_per_um3": {"400 to 700 nm": 11, "700 to 1350 nm": 3.7}, "mean_interband_ε2_from_800_to_2500_nm": 54}, "structure": {"cell": {"a": 8.501}, "sites": [["Ho", "8c", 0.25, 0.25, 0.25], ["Fe", "2a", 0, 0, 0], ["Ga", "12d", 0.25, 0, 0.5], ["Ga", "12e", 0.2893, 0, 0]], "relaxed_in": "r²SCAN", "starting_structure": "a measured one from the Crystallography Open Database"}, "ground_state": {"method": "r²SCAN", "program": "our DFT code", "energy_above_hull_meV_per_atom": 2, "magnetic_order_without_4f_moments": "ferromagnetic"}, "notes_on_the_results": {"notes": ["With the transitions between bands, the lowest plasmon lies at 14.57 eV, where the mean ε₁ rises through zero and ε₂, with the free electrons' part, is 0.16.", "The mean ε₂ of the transitions between bands is already over 1 at 0.3 eV, the lowest energy that is looked at, so no onset is given. A clear window, in which it stays under 1 just above the plasmon, is looked for only where the plasmon lies under 5 eV.", "The absorption of a small sphere of it in water has no strong, clear peak between 0.5 and 5 eV, but rises to 69 μm² per μm³ by 5 eV. The sphere's plasmon needs ε₁ near −3.5 and a small ε₂."]}, "run_times": {"this_property": ["Our DFT code, r²SCAN single point with independent-particle optics (17 atoms, 256 k-points, 115 empty bands, k·p interpolation between the k-points, spin-polarised): 20 min on 16 vCPUs (AMD EPYC)."]}}